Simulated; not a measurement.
{"formula": "Ce2CuMnS5", "space_group": "Cmc2_1", "property": "Bader charges", "method": {"name": "r²SCAN, with Bader's analysis of the density", "program": "our DFT code", "known_error": "In our tests on over 100 crystals, our DFT code's and VASP's mean charges of an element differed by 0.01 e in the median, and by about 0.3 e at most, in perchlorates, where our DFT code's match a calculation with all the electrons."}, "notes": ["Sites are numbered by element in the order of the structure's list, and are given only where an element's atoms differ by 0.05 e or more.", "A Bader charge is not an oxidation state: in a salt it's usually smaller, and in an alloy it also counts how the atoms share the space.", "Our own script averages the atoms' charges, and gives any maximum of the density on a bond between two like atoms of a non-metal or metalloid to those atoms.", "Electrons between the atoms, as in an electride, count as an atom's unless the density has a maximum there.", "The remaining notes are on the crystal's structure and ground state.", "r²SCAN leaves the 4f electron of trivalent Ce at the Fermi level, which can make an insulator a metal. A partly filled 4f shell has several states in r²SCAN, and a calculation can end in one that is up to 0.1 eV per atom above the lowest.", "Without a U, r²SCAN can turn an insulating sulfide or selenide with moments into a metal, as r²SCAN did GaV₄S₈ in our tests, though most such metals had no gap in HSE06 either.", "r²SCAN can give a metal moments that are too large, or that the real one lacks, and can choose the wrong order."], "values": {"mean_charges_e": {"Ce": 1.91, "Cu": 0.55, "Mn": 1.28, "S": -1.13}, "charges_of_unlike_sites_e": {"S1": -1.0, "S2": -1.15, "S3": -1.16, "S4": -1.22, "S5": -1.11}, "mean_basin_volumes_Å3": {"Ce": 19.0, "Cu": 12.3, "Mn": 11.0, "S": 23.6}}, "structure": {"cell": {"a": 3.871, "b": 16.39, "c": 11.324}, "sites": [["Ce", "4a", 0, 0.1121, 0], ["Ce", "4a", 0, 0.1299, 0.3857], ["Cu", "4a", 0, 0.4399, 0.2385], ["Mn", "4a", 0, 0.197, 0.68], ["S", "4a", 0, 0.0488, 0.6356], ["S", "4a", 0, 0.2887, 0.0274], ["S", "4a", 0, 0.3096, 0.3359], ["S", "4a", 0, 0.3506, 0.6894], ["S", "4a", 0, 0.4966, 0.9143]], "relaxed_in": "r²SCAN", "starting_structure": "a calculated one from the Alexandria database"}, "ground_state": {"method": "r²SCAN", "program": "our DFT code", "energy_above_hull_meV_per_atom": 36, "magnetic_order": "ferromagnetic"}, "run_times": {"this_property": ["Our DFT code, r²SCAN single point with Bader charges, with its SCF unconverged (36 atoms, 160 k-points, spin-polarised): 94 min on 16 vCPUs (Intel Xeon).", "Our DFT code, r²SCAN single point with Bader charges (36 atoms, 160 k-points, spin-polarised): 1.8 h on 32 vCPUs (Intel Xeon).", "Together these used 83 vCPU-hours."]}}